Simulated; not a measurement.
{"formula": "BN", "space_group": "F-43m", "property": "a dopant's or impurity's charge states, levels and formation energy", "of": {"defect": "interstitial Fe"}, "series": ["Guests between the atoms in BN (F-43m)", "Fe between the atoms in different crystals"], "results": {"r²SCAN": {"method": {"name": "r²SCAN supercell at one k-point, searched from several starting structures in PBEsol, corrected for its size, and set against HSE06's band edges, with the energies of the states that are stable or nearly so from a larger supercell of 280 atoms", "program": "VASP 6.6.1 for the supercells and the alignment of the band edges, and our DFT code for the host's permittivities, gap in HSE06 and competing phases, with our own scripts for the search, the relaxations and the size correction", "known_error": "As it's run here, against 10 measured levels of interstitials (all in Si or Ge), this method was 0.08 eV off on average, or 7% of the gap (18% at worst), where guessing mid-gap is 27% off. Any that it didn't find in the gap (2) count as at its edge. That passed our mark. The tests of the method as it's run here weren't blind: the calculation, and our rules for which values count, were refined after results on those cases had been seen, though nothing was fitted to them. Formation energies were checked only for 8 interstitial 3d metals in Si, and were 0.43 eV (16%) from measured ones on average, and mostly too low.", "formation_energies": "They are VASP's, all lowered by 0.32 eV, which is our DFT code's difference from it on single points at a charge of +1, each with its own elements. That is because VASP's PAW files here are lighter. The codes' difference can change with the guest's valence and bonds, so at another charge most of that shift may not apply."}, "values": {"host_band_gap_in_HSE06_eV": 5.79, "stable_charges": [2, 1, 0, -1], "transition_levels": [{"charges": "+2/+1", "above_valence_band_eV": 2.64, "below_conduction_band_eV": 3.15}, {"charges": "+1/0", "above_valence_band_eV": 3.71, "below_conduction_band_eV": 2.08}, {"charges": "0/-1", "above_valence_band_eV": 4.65, "below_conduction_band_eV": 1.14}], "formation_energy_with_fermi_level_at_valence_band_top_eV": {"+2": 7.43, "+1": 10.07, "0": 13.78, "-1": 18.43, "-2": 24.41}, "formation_energy_with_fermi_level_in_mid_gap_eV": 12.96, "growth_for_these_energies": {"favours_the_defect": "most", "chemical_potentials_from_elements_at_0_K_eV": {"Fe": 0.0}, "in_equilibrium_with": ["elemental Fe"]}, "unpaired_electrons": {"+2": 0, "+1": 1, "0": 2, "-1": 1}, "capture_of_a_carrier": {"charge_before": 2, "captures": "electron", "zero_phonon_line_eV": 3.15, "relaxation_energy_eV": 0.58, "mean_phonon_energy_meV": 130, "huang_rhys_factor": 4.4, "classical_barrier_to_nonradiative_capture_eV": 2.86, "emission_peak_if_radiative_eV": 2.57, "emission_width_at_300_K_eV": 0.65}, "further_charges_may_be_stable": true}, "bader_charges": {"method": "Bader's partition of r²SCAN's density in our DFT code, on VASP's structures and spins, in units of e. They are usually much smaller than formal charges.", "by_the_cell's_charge": {"+2": {"guest": 0.74, "nearest_neighbours": [{"element": "B", "count": 4, "mean_charge": 2.15, "in_the_perfect_crystal": 2.26}, {"element": "N", "count": 6, "mean_charge": -2.06, "in_the_perfect_crystal": -2.26}]}, "+1": {"guest": 0.52, "nearest_neighbours": [{"element": "B", "count": 4, "mean_charge": 2.09, "in_the_perfect_crystal": 2.26}, {"element": "N", "count": 6, "mean_charge": -2.11, "in_the_perfect_crystal": -2.26}]}, "0": {"guest": 0.41, "nearest_neighbours": [{"element": "B", "count": 4, "mean_charge": 2.02, "in_the_perfect_crystal": 2.26}, {"element": "N", "count": 6, "mean_charge": -2.17, "in_the_perfect_crystal": -2.26}]}, "−1": {"guest": 0.28, "nearest_neighbours": [{"element": "B", "count": 3, "mean_charge": 1.86, "in_the_perfect_crystal": 2.26}, {"element": "N", "count": 4, "mean_charge": -2.19, "in_the_perfect_crystal": -2.26}]}}}, "second_code": {"method": "Our DFT code repeated the stable states in r²SCAN as single points on VASP's structures and spins, with its own PAW files and its own energies of the elements. It then searched each for a lower electronic state, with the spin free and the atoms held. The structures, the band edges, any change in a larger supercell and any hydrogen-like estimate are taken from the first calculation, so those aren't checked.", "levels_above_valence_band": {"(+2/+1)": {"VASP_eV": 2.64, "dft_eV": 2.59, "difference_as_percent_of_the_gap": -0.8}, "(+1/0)": {"VASP_eV": 3.71, "dft_eV": 3.68, "difference_as_percent_of_the_gap": -0.6}, "(0/−1)": {"VASP_eV": 4.65, "dft_eV": 4.67, "difference_as_percent_of_the_gap": 0.4}}, "formation_energy_from_the_elements_in_mid_gap": {"VASP_eV": 13.28, "dft_eV": 12.96, "difference_as_percent": -2.4}, "search_by_charge": {"+2": "It found no state more than 0.05 eV lower.", "+1": "It found no state more than 0.05 eV lower.", "0": "It found no state more than 0.05 eV lower.", "−1": "It found no state more than 0.05 eV lower."}}, "g0w0": {"method": "Our DFT code ran G₀W₀ from r²SCAN, without spin–orbit coupling, on the host's own cell, with a k-mesh of 6×6×6, and on the defect's closed shells, with the supercell's 128 sites and one k-point. A closed shell's quasiparticle gives the level with the atoms held, and our own code corrects that for the cell's size, taking its charge as a point. VASP's energy of the relaxation that follows is added where an electron leaves, and subtracted where one arrives. A level that takes several electrons at once is the mean of its steps. These levels weren't converged in the cell's size or checked against measurements, and a d or f level can depend strongly on the functional from which G₀W₀ starts.", "host's_gap_eV": 6.64, "levels": {"(+2/+1)": {"r²SCAN's_level_as_percent_of_HSE06's_gap": 46, "G₀W₀'s_level_above_its_valence_band_eV": 2.81, "as_percent_of_its_gap": 42, "steps": [{"from_charge": 2, "to_charge": 1, "G₀W₀'s_level_with_the_atoms_held_eV": 3.41, "r²SCAN's_relaxation_energy_eV": 0.58, "change_in_a_larger_supercell_eV": -0.02}]}}}}, "HSE06": {"method": {"name": "HSE06 supercell at one k-point, with the atoms relaxed from where r²SCAN left them after a search in PBEsol, and corrected for its size, with r²SCAN's changes of energy in a larger supercell of 280 atoms", "program": "Our DFT code, after the semilocal runs in VASP 6.6.1, with our own scripts for the search, the relaxations and the size correction", "known_error": "As it's run here, against 9 measured levels of interstitials (all in Si or Ge), this method was 0.13 eV off on average, or 12% of the gap (28% at worst), where guessing mid-gap is 26% off. Any that it didn't find in the gap (2) count as at its edge. That missed our pass mark, since it lacked over a fifth of the levels. It gave no value for 1 more. The tests of the method as it's run here weren't blind: the calculation, and our rules for which values count, were refined after results on those cases had been seen, though nothing was fitted to them."}, "values": {"host_band_gap_eV": 5.79, "stable_charges": [2, 1, 0, -1], "transition_levels": [{"charges": "+2/+1", "above_valence_band_eV": 2.34, "below_conduction_band_eV": 3.45}, {"charges": "+1/0", "above_valence_band_eV": 3.62, "below_conduction_band_eV": 2.17}, {"charges": "0/-1", "above_valence_band_eV": 4.73, "below_conduction_band_eV": 1.06}], "capture_of_a_carrier": {"charge_before": 2, "captures": "electron", "zero_phonon_line_eV": 3.45, "relaxation_energy_eV": 0.64, "mean_phonon_energy_meV": 134, "huang_rhys_factor": 4.8, "classical_barrier_to_nonradiative_capture_eV": 3.05, "emission_peak_if_radiative_eV": 2.8, "emission_width_at_300_K_eV": 0.7}}}, "DD-RSH-CAM": {"method": {"name": "DD-RSH-CAM supercell at one k-point, with the atoms relaxed from where r²SCAN left them after a search in PBEsol, and corrected for its size, with r²SCAN's changes of energy in a larger supercell of 280 atoms", "program": "Our DFT code, after the semilocal runs in VASP 6.6.1, with our own scripts for the search, the relaxations and the size correction", "known_error": "As it's run here, against 9 measured levels of interstitials (all in Si or Ge), this method was 0.23 eV off on average, or 20% of the gap (54% at worst), and mostly too high, where guessing mid-gap is 26% off. Any that it didn't find in the gap (2) count as at its edge. That missed our pass mark, since it lacked over a fifth of the levels. It gave no value for 1 more. The tests of the method as it's run here weren't blind: the calculation, and our rules for which values count, were refined after results on those cases had been seen, though nothing was fitted to them."}, "values": {"host_band_gap_eV": 6.54, "stable_charges": [2, 1, 0, -1], "transition_levels": [{"charges": "+2/+1", "above_valence_band_eV": 2.84, "below_conduction_band_eV": 3.7}, {"charges": "+1/0", "above_valence_band_eV": 4.11, "below_conduction_band_eV": 2.43}, {"charges": "0/-1", "above_valence_band_eV": 5.97, "below_conduction_band_eV": 0.58}], "capture_of_a_carrier": {"charge_before": 2, "captures": "electron", "zero_phonon_line_eV": 3.7, "relaxation_energy_eV": 0.67, "mean_phonon_energy_meV": 143, "huang_rhys_factor": 4.7, "classical_barrier_to_nonradiative_capture_eV": 3.43, "emission_peak_if_radiative_eV": 3.03, "emission_width_at_300_K_eV": 0.73}}}}, "agreement": "The functionals r²SCAN, HSE06 and DD-RSH-CAM agree that this defect can turn positive (a donor level) or negative (an acceptor level), and that it is stable at a charge of +2, +1, 0 and −1. A level counts here however deep it is, and needn't dope the crystal. Further charges may be stable in r²SCAN. Of the levels that can be compared, (0/−1) differs most: r²SCAN, HSE06 and DD-RSH-CAM put it 80%, 82% and 91% of the way up their gaps, and differ by 11% of the gap. These results aren't independent: the hybrids start from r²SCAN's structures and spins, or from each other's, and try no other charge, and r²SCAN takes HSE06's band edges.", "formation_energy_from_the_elements_in_mid_gap": {"about": "The guest comes from its element at 0 K, and any atom that it replaces returns to its own, so no compound limits their chemical potentials. The Fermi level is in the middle of HSE06's gap, and each method has its own lowest charge there. The elements have r²SCAN's structures and magnetic orders in each method, but for weak moments and moves worth under 0.05 eV, and any change that r²SCAN found in a larger supercell is added in each. Unless it's noted otherwise, the r²SCAN and rev-vdW-DF2 values are VASP's, shifted by our DFT code's difference from it on single points in r²SCAN. The HSE06 value comes from the same code and supercells as its levels, with no dispersion forces. The rev-vdW-DF2 value comes from single points in VASP on r²SCAN's structures and spins, at each charge within 0.5 eV of the lowest in r²SCAN. HSE06's and rev-vdW-DF2's formation energies haven't been checked against measurements. HSE06's value rests on elemental Fe, and a hybrid is poorly suited to a magnetic metal. The shift of VASP's values is 0.32 eV downwards.", "r²SCAN": {"program": "VASP, shifted towards our DFT code", "charge": 1, "energy_eV": 12.96}, "HSE06": {"program": "our DFT code", "charge": 1, "energy_eV": 12.8, "by_charge_with_fermi_level_at_valence_band_top_eV": {"+2": 7.57, "+1": 9.91, "0": 13.53, "−1": 18.25}}, "rev-vdW-DF2": {"program": "VASP, shifted towards our DFT code", "charge": 1, "energy_eV": 12.79}, "agreement": {"on_the_sign": "they agree", "spread_eV": 0.17, "spread_as_percent_of_the_mean_size": 1}}, "explaining_quantities": {"about": "These are for the first supercell, and the charges that came out stable, except those whose energy is only an estimate. Each functional relaxes from the last one's structure, and stops once it's predicted to gain under 8 meV more (16 in r²SCAN, after its first step), so distances may be a few hundredths of an Å off its own minimum, or still the last one's. One k-point can split bonds that should be equal, by as much as 6% for a soft centre in a narrow gap, and so a splitting of that size doesn't show a real distortion. A guest's move off its site may be false too. Orbitals are Kohn–Sham ones at the supercell's one k-point, which misses the band edges, and count from that functional's own valence-band top with no correction for the cell's charge, so they aren't transition levels. The nearest atoms needn't all be bonded.", "host_band_edges_on_r²SCAN's_structure_with_the_mean_potentials_aligned": {"r²SCAN": {"valence_band_top_eV": 0.0, "conduction_band_bottom_eV": 4.98}, "HSE06": {"valence_band_top_eV": -0.7, "conduction_band_bottom_eV": 5.09}}, "host_static_permittivity_in_r²SCAN_principal_values": [6.9, 6.9, 6.9], "r²SCAN": {"moments_and_shares": "within VASP's atomic spheres", "by_charge": {"+2": {"nearest_atoms_Å": {"B": [1.81, 1.81, 1.81, 1.82], "N": [1.88, 1.89, 1.9, 1.91, 1.91, 1.93]}, "largest_move_of_a_host_atom_Å": 0.39, "the_cell's_moment_μB": 0, "highest_filled_orbital": {"eV": -0.28, "percent_on_the_guest": 7}, "lowest_empty_orbital": {"eV": 2.9, "percent_on_the_guest": 70}}, "+1": {"nearest_atoms_Å": {"B": [1.78, 1.78, 1.8, 1.82], "N": [1.88, 1.89, 1.94, 1.95, 1.98, 1.99]}, "largest_move_of_a_host_atom_Å": 0.43, "the_cell's_moment_μB": 1, "moment_on_the_guest_μB": 0.84, "highest_filled_orbital": {"eV": 2.63, "percent_on_the_guest": 71}, "lowest_empty_orbital": {"eV": 3.52, "percent_on_the_guest": 71}}, "0": {"nearest_atoms_Å": {"B": [1.78, 1.78, 1.78, 1.87], "N": [1.9, 1.9, 1.91, 2.05, 2.06, 2.06]}, "largest_move_of_a_host_atom_Å": 0.38, "the_cell's_moment_μB": 2, "moment_on_the_guest_μB": 1.73, "highest_filled_orbital": {"eV": 3.15, "percent_on_the_guest": 70}, "lowest_empty_orbital": {"eV": 5.46, "percent_on_the_guest": 26}}, "-1": {"nearest_atoms_Å": {"N": [1.7, 1.85, 1.86, 1.93], "B": [1.82, 1.82, 1.84, 2.08]}, "largest_move_of_a_host_atom_Å": 0.51, "the_cell's_moment_μB": 1, "moment_on_the_guest_μB": 0.94, "highest_filled_orbital": {"eV": 3.34, "percent_on_the_guest": 73}, "lowest_empty_orbital": {"eV": 4.4, "percent_on_the_guest": 75}}}}, "HSE06": {"moments_and_shares": "Hirshfeld's and Voronoi's, in our DFT code", "by_charge": {"+2": {"nearest_atoms_Å": {"B": [1.81, 1.81, 1.82, 1.82], "N": [1.87, 1.88, 1.88, 1.9, 1.9, 1.91]}, "largest_move_of_a_host_atom_Å": 0.39, "the_cell's_moment_μB": 0, "highest_filled_orbital": {"eV": -0.32, "percent_on_the_guest": 1}, "lowest_empty_orbital": {"eV": 4.35, "percent_on_the_guest": 57}}, "+1": {"nearest_atoms_Å": {"B": [1.77, 1.78, 1.8, 1.82], "N": [1.87, 1.87, 1.92, 1.94, 1.96, 1.98]}, "largest_move_of_a_host_atom_Å": 0.42, "the_cell's_moment_μB": 1, "moment_on_the_guest_μB": 0.83, "highest_filled_orbital": {"eV": 2.01, "percent_on_the_guest": 55}, "lowest_empty_orbital": {"eV": 5.19, "percent_on_the_guest": 53}}, "0": {"nearest_atoms_Å": {"B": [1.77, 1.77, 1.77, 1.86], "N": [1.9, 1.9, 1.9, 2.05, 2.05, 2.05]}, "largest_move_of_a_host_atom_Å": 0.37, "the_cell's_moment_μB": 2, "moment_on_the_guest_μB": 1.7, "highest_filled_orbital": {"eV": 2.62, "percent_on_the_guest": 53}, "lowest_empty_orbital": {"eV": 6.35, "percent_on_the_guest": 5}}, "-1": {"nearest_atoms_Å": {"N": [1.68, 1.85, 1.86, 1.93], "B": [1.81, 1.81, 1.82, 2.08]}, "largest_move_of_a_host_atom_Å": 0.5, "the_cell's_moment_μB": 1, "moment_on_the_guest_μB": 0.93, "highest_filled_orbital": {"eV": 3.23, "percent_on_the_guest": 52}, "lowest_empty_orbital": {"eV": 5.84, "percent_on_the_guest": 36}}}}, "DD-RSH-CAM": {"moments_and_shares": "Hirshfeld's and Voronoi's, in our DFT code", "by_charge": {"+2": {"nearest_atoms_Å": {"B": [1.79, 1.79, 1.79, 1.8], "N": [1.88, 1.88, 1.88, 1.88, 1.89, 1.89]}, "largest_move_of_a_host_atom_Å": 0.28, "the_cell's_moment_μB": 0, "highest_filled_orbital": {"eV": -0.35, "percent_on_the_guest": 0}, "lowest_empty_orbital": {"eV": 6.0, "percent_on_the_guest": 45}}, "+1": {"nearest_atoms_Å": {"B": [1.76, 1.77, 1.79, 1.79], "N": [1.88, 1.89, 1.92, 1.93, 1.96, 1.96]}, "largest_move_of_a_host_atom_Å": 0.33, "the_cell's_moment_μB": 1, "moment_on_the_guest_μB": 0.88, "highest_filled_orbital": {"eV": 1.24, "percent_on_the_guest": 47}, "lowest_empty_orbital": {"eV": 6.67, "percent_on_the_guest": 20}}, "0": {"nearest_atoms_Å": {"B": [1.77, 1.77, 1.77, 1.85], "N": [1.91, 1.91, 1.91, 2.03, 2.04, 2.04]}, "largest_move_of_a_host_atom_Å": 0.37, "the_cell's_moment_μB": 2, "moment_on_the_guest_μB": 1.93, "highest_filled_orbital": {"eV": 2.02, "percent_on_the_guest": 46}, "lowest_empty_orbital": {"eV": 7.15, "percent_on_the_guest": 2}}, "-1": {"nearest_atoms_Å": {"N": [1.68, 1.85, 1.86, 1.94], "B": [1.81, 1.81, 1.83, 2.09]}, "largest_move_of_a_host_atom_Å": 0.51, "the_cell's_moment_μB": 1, "moment_on_the_guest_μB": 1.37, "highest_filled_orbital": {"eV": 3.55, "percent_on_the_guest": 45}, "lowest_empty_orbital": {"eV": 7.02, "percent_on_the_guest": 14}}}}}, "structure": {"host": {"relaxed_in": "r²SCAN", "relaxed_by": "our DFT code", "cell": {"a": 3.61}, "sites": [["B", "4a", 0, 0, 0], ["N", "4c", 0.25, 0.25, 0.25]], "starting_structure": "a measured one from the Crystallography Open Database"}, "defect_in_r²SCAN": {"supercell_vectors_Å": [[-7.219, 0.0, 7.219], [0.0, 7.219, 7.219], [-7.219, 7.219, 0.0]], "the_16_nearest_atoms_from_the_guest_by_charge_Å": {"+2": [["B", 1.1, -0.92, -1.1], ["B", -0.87, 1.12, -1.12], ["B", 1.07, 0.98, 1.09], ["B", -1.15, -1.16, 0.79], ["N", 0.14, 0.11, 1.87], ["N", -1.89, -0.08, 0.0], ["N", -0.05, -1.9, -0.02], ["N", -0.01, 1.9, -0.09], ["N", 1.91, -0.01, -0.06], ["N", 0.05, 0.03, -1.93], ["B", -0.87, 0.94, 2.69], ["B", -2.71, 0.91, 0.88], ["B", 0.96, -0.9, 2.69], ["B", 0.93, -2.73, 0.88], ["B", -0.9, 2.75, 0.87], ["B", -2.73, -0.93, -0.99]], "+1": [["B", -0.72, 1.18, -1.12], ["B", -1.1, -1.18, 0.75], ["B", 1.14, -0.91, -1.06], ["B", 1.1, 1.05, 1.01], ["N", 0.2, 0.15, 1.86], ["N", -1.88, -0.12, 0.02], ["N", 0.12, 0.05, -1.93], ["N", 0.02, -1.95, -0.04], ["N", 1.98, 0.03, -0.06], ["N", 0.12, 1.99, -0.08], ["B", -2.64, 0.9, 0.87], ["B", -0.8, 0.96, 2.67], ["B", 1.02, -0.86, 2.67], ["B", -2.67, -0.91, -0.98], ["B", 0.99, -2.72, 0.86], ["B", -0.82, 2.78, 0.86]], "0": [["B", -1.27, -1.05, 0.67], ["B", 1.05, -0.68, -1.27], ["B", 0.69, 1.28, 1.04], ["B", -1.07, 1.08, -1.08], ["N", -0.06, 0.29, 1.88], ["N", -0.28, -1.88, -0.07], ["N", 1.89, 0.07, -0.29], ["N", -2.04, 0.09, -0.15], ["N", -0.09, 0.15, -2.05], ["N", -0.15, 2.05, -0.1], ["B", 0.73, -2.6, 0.78], ["B", 0.79, -0.72, 2.6], ["B", 2.61, -0.78, 0.73], ["N", 1.65, -1.65, 1.65], ["B", -1.05, 1.07, 2.63], ["B", -1.06, -2.63, -1.06]], "-1": [["N", -1.04, 0.85, 1.03], ["B", -0.03, 0.08, 1.82], ["B", -1.82, 0.08, 0.01], ["B", 0.34, 1.77, -0.36], ["N", 1.31, -1.2, 0.52], ["N", -0.53, -1.2, -1.32], ["N", 1.23, 0.81, -1.25], ["B", 0.3, -2.03, -0.31], ["B", 2.11, -0.17, -0.25], ["B", 0.24, -0.17, -2.12], ["N", -0.73, -1.03, 2.55], ["N", -2.56, -1.03, 0.72], ["N", 1.09, 0.83, 2.53], ["N", -2.54, 0.83, -1.1], ["N", 1.13, 2.61, 0.67], ["N", -0.68, 2.61, -1.14]]}}}, "notes": {"on all the methods": ["Charges from +4 to −2 were calculated, in a supercell of 128 atoms whose images lie 10.2 Å apart. There, at one mean-value k-point, away from Γ, VASP relaxed 95 defect structures with PBEsol, and then, with r²SCAN, the best at each charge that the defect held. A relaxation stops, often at its first step in the second functional, once it is predicted to gain under 4 meV more in the first or 8 meV in the second (16 after its first step), and that gain is counted. One that runs out of steps may have up to 50 meV left. The size correction (after Kumagai and Oba) uses a static permittivity of 6.9. Of the structures in PBEsol, 48 began from random places, at charges of +2, +1, 0 and −1. Where PBEsol left other forms near the best there, the lowest few were relaxed in r²SCAN too. Last, five in PBEsol began from the best structure of a nearby charge. That stage, with its finds carried to nearby charges, lowered the first supercell's own state by 0.40 eV at 0 and 0.38 eV at −2.", "Only its likeliest places and some random ones were calculated, so a lower one may have been missed.", "A guest that takes a host atom's site, and leaves that atom between the others, can count as this defect too, but the search often misses such forms. The values aren't compared with those of the two as separate defects, which may cost less.", "Only the nearest neighbours are listed, so longer bonds may be left out.", "Every value leaves out spin–orbit coupling, which in r²SCAN hardly changes the host's gap.", "The host was relaxed with its symmetry kept. On a coarser k-mesh that both codes took, VASP's gap with the supercell's PAW files differs from our DFT code's in HSE06 by −0.008 eV (−0.1%), and in DD-RSH-CAM by −0.005 eV (−0.1%).", "DD-RSH-CAM's share of exact exchange comes from the electronic permittivity in r²SCAN, and wasn't made self-consistent. Fitted to the screening in the random-phase approximation on r²SCAN's bands, its inverse range is 1.65 Å⁻¹.", "The search can still miss a lower structure. In 91 settled defects of a random sample, twelve further random starting structures at each charge that they held lowered the least energy at some Fermi level by over 0.1 eV in 11, in r²SCAN's first supercell. The median of those falls was 0.4 eV (17% of the gap), and the largest 1.9 eV. Counting unstable charges too, 27 of 424 states fell by over 0.1 eV. This record's values include no such further random structures.", "At a charge of 0 and −2, the stage with random starts replaced the search's earlier state, for a gain of under 0.5 eV. That earlier state didn't go on to any larger supercell or hybrid, where it could be the lower. ", "To scale any error here, 0.1 eV is 1.7% of this crystal's gap in HSE06. The tests and other runs of ours that the methods' notes cite mostly used earlier builds of the programs."], "on r²SCAN": ["At a charge of +3, HSE06's search found another spin lower, by up to 1.44 eV. That may not have been run or counted in r²SCAN, so its energy there may be too high, and a level wrong or missing.", "Aligned by the mean electrostatic potential, HSE06's valence-band top lies 0.70 eV below r²SCAN's, and its conduction-band bottom 0.11 eV above r²SCAN's, whose gap is 4.98 eV with the supercell's settings. Unless it is said below, a deep level stays put while those edges move, so its depth changes by that edge's shift.", "With r²SCAN, VASP also relaxed the states that are stable or nearly so in a larger supercell, of 280 atoms whose images lie 13.0 Å apart, and corrected them likewise. That changed their energies by −0.16 eV at +2, −0.18 eV at +1, −0.25 eV at 0, −0.44 eV at −1 and −0.46 eV at −2. The results include those changes, while the structures and the relaxation that follows a capture are the first cell's. Any other charge takes the change of the nearest one that was repeated. Counting from the valence-band top, the first cell alone gave (+2/+1) at 2.66 eV; (+1/0) at 3.78 eV; (0/−1) at 4.84 eV. A still larger cell might move (0/−1) and the formation energy by up to as much again, either way.", "At a charge of +2, it has 4 B at 1.81 Å and 6 N at 1.88 to 1.93 Å. At a charge of +1, with one unpaired electron and 84% of the atoms' spin on one Fe, it has 4 B at 1.78 to 1.82 Å and 6 N at 1.88 to 1.99 Å. At a charge of 0, with two unpaired electrons and 88% of the atoms' spin on one Fe, it has 4 B at 1.78 to 1.87 Å and 6 N at 1.90 to 2.06 Å. At a charge of −1, with one unpaired electron and 84% of the atoms' spin on one Fe, it has 4 N at 1.70 to 1.93 Å and 3 B at 1.83 Å.", "At a charge of +2 the defect can capture an electron from the conduction-band bottom, which frees 3.15 eV. The atoms then move, by 1.0 amu^½ Å in mass-weighted distance, and give 0.58 eV to phonons, so the emission peaks at 2.57 eV. Of that relaxation, 0.17 eV is the correction for the cell's size, mostly for the ions' polarisation beyond it. The motion and its forces are only those within the cell. By the forces that set off that motion, the phonons' mean energy is 130 meV, and so the Huang–Rhys factor is 4.4. That makes the band 0.65 eV wide at half its height in the cold, and 0.65 eV at 300 K. The two states' parabolas cross 2.9 eV up, which is the classical barrier to capture without light. Any error in HSE06's gap passes into these energies. Stiff modes rule the phonons' mean energy, so the Huang–Rhys factor is a lower bound. This isn't the light of a transition within Fe's own d or f shells, which wasn't calculated. In our tests of an earlier version of this method in GaN, emission peaks were 0.15 to 0.9 eV too low, or 4 to 26% of its gap.", "Where Fe has a partly filled d or f shell, its levels are less sure, since r²SCAN misplaces such a shell.", "With the Fermi level at the valence-band top, the formation energy is 11.73 eV at a charge of +4 and 10.02 eV at +3. By these runs those charges are never stable, and in a larger cell the defect may not keep them.", "HSE06 often makes so wide a gap too narrow, by a few tenths of an eV or, in the widest, by over 2 eV, so levels may lie further from one edge or both than is given, and one just inside the true gap may be missed. The edges' error also passes into the formation energies of charged states, and of those with a shallow or localised carrier.", "The chemical potentials rest on energies at 0 K in r²SCAN, by our DFT code, of the elements, the host and any competing phases, each relaxed within its symmetry and searched for lower magnetic states in small cells. Those phases were picked from lists of known and predicted crystals by earlier calculations and learned potentials' estimates, so one may have been missed. Unmeasured cells that seem to be only the host with a little of the guest weren't counted."], "on HSE06": ["Our DFT code then relaxed the perfect cell and seven of the defect's structures in HSE06, on the same lattice. The perfect cell's atoms hardly moved. The valence-band top is the perfect cell's highest level, moved by HSE06's step from its k-point to the true top, and the gap of 5.8 eV is HSE06's by our DFT code.", "At each structure's end our DFT code searched for a lower electronic state, with the net spin free. The atoms were held in that search, so it can miss a state that is lower only once they have moved. At a charge of +3 the state that counts is that search's, with one unpaired electron, and lies 1.44 eV below the state with three unpaired electrons from which the search began, which is part of its gain on relaxing.", "With r²SCAN, VASP also relaxed the states that are stable or nearly so in a larger supercell, of 280 atoms whose images lie 13.0 Å apart, and corrected them likewise. That changed their energies by −0.16 eV at +2, −0.18 eV at +1, −0.25 eV at 0, −0.44 eV at −1 and −0.46 eV at −2. HSE06 wasn't run in that cell, and its energies at those charges are given the same changes. A still larger cell might move a level by up to as much again, either way. Any other charge takes the change of the nearest one that was repeated.", "As the Fermi level rises through the gap, the defect's charge goes from +2 to +1, then 0, then −1. (+2/+1) lies 2.34 eV above the valence-band top and 3.45 eV below the conduction-band bottom. (+1/0) lies 3.62 eV above the valence-band top and 2.17 eV below the conduction-band bottom. (0/−1) lies 4.73 eV above the valence-band top and 1.06 eV below the conduction-band bottom.", "Counting from the valence-band top, the study from r²SCAN's energies, in the same gap, has (+2/+1) at 2.64 eV; (+1/0) at 3.71 eV; (0/−1) at 4.65 eV.", "At a charge of +2, it has 4 B at 1.81 Å and 6 N at 1.87 to 1.91 Å. At a charge of +1, with one unpaired electron and 81% of the atoms' spin on one Fe, it has 4 B at 1.77 to 1.82 Å and 6 N at 1.87 to 1.98 Å. At a charge of 0, with two unpaired electrons and 85% of the atoms' spin on one Fe, it has 4 B at 1.77 to 1.86 Å and 6 N at 1.90 to 2.05 Å. At a charge of −1, with one unpaired electron and 86% of the atoms' spin on one Fe, it has 4 N at 1.68 to 1.93 Å and 3 B at 1.81 Å.", "The defect's own relaxation in HSE06 gained 0.10 eV at +4, 1.53 eV at +3, 0.02 eV at +2, 0.03 eV at +1, 0.01 eV at 0, 0.02 eV at −1 and 0.03 eV at −2.", "At a charge of +2 the defect can capture an electron from the conduction-band bottom, which frees 3.45 eV. The atoms then move, by 0.9 amu^½ Å in mass-weighted distance, and give 0.64 eV to phonons, so the emission peaks at 2.80 eV. Of that relaxation, 0.17 eV is the correction for the cell's size, mostly for the ions' polarisation beyond it. The motion and its forces are only those within the cell. By the forces that set off that motion, the phonons' mean energy is 134 meV, and so the Huang–Rhys factor is 4.8. That makes the band 0.69 eV wide at half its height in the cold, and 0.70 eV at 300 K. The two states' parabolas cross 3.0 eV up, which is the classical barrier to capture without light. Any error in HSE06's gap passes into these energies. Stiff modes rule the phonons' mean energy, so the Huang–Rhys factor is a lower bound. This isn't the light of a transition within Fe's own d or f shells, which wasn't calculated. This hybrid's light, as it's calculated here, wasn't checked against measurement.", "Where Fe has a partly filled d or f shell, its levels are less sure, since its starting structures and spins come from semilocal functionals, and a hybrid too can misplace such a shell.", "HSE06 often makes so wide a gap too narrow, by a few tenths of an eV or, in the widest, by over 2 eV, so levels may lie further from one edge or both than is given, and one just inside the true gap may be missed."], "on DD-RSH-CAM": ["Our DFT code then relaxed the perfect cell and seven of the defect's structures in DD-RSH-CAM, on the same lattice. The perfect cell's atoms hardly moved. The valence-band top is the perfect cell's highest level, moved by DD-RSH-CAM's step from its k-point to the true top, and the gap of 6.5 eV is DD-RSH-CAM's by our DFT code. DD-RSH-CAM's share of exact exchange falls from 100% at short range to 22% at long range, which is the inverse of the crystal's electronic permittivity, and is half way between at 0.3 Å.", "At each structure's end our DFT code searched for a lower electronic state, with the net spin free. The atoms were held in that search, so it can miss a state that is lower only once they have moved. At a charge of +4 it found a state 0.68 eV lower, with a net moment of 4.0 μB, which isn't counted, since a carrier is in a band or a wide orbital there, which gains too much by exchange with itself in so small a cell. At a charge of +3 the state that counts is that search's, with one unpaired electron, and lies 0.87 eV below the state with three unpaired electrons from which the search began, which is part of its gain on relaxing.", "With r²SCAN, VASP also relaxed the states that are stable or nearly so in a larger supercell, of 280 atoms whose images lie 13.0 Å apart, and corrected them likewise. That changed their energies by −0.16 eV at +2, −0.18 eV at +1, −0.25 eV at 0, −0.44 eV at −1 and −0.46 eV at −2. DD-RSH-CAM wasn't run in that cell, and its energies at those charges are given the same changes. A still larger cell might move a level by up to as much again, either way. Any other charge takes the change of the nearest one that was repeated.", "As the Fermi level rises through the gap, the defect's charge goes from +2 to +1, then 0, then −1. (+2/+1) lies 2.84 eV above the valence-band top and 3.70 eV below the conduction-band bottom. (+1/0) lies 4.11 eV above the valence-band top and 2.43 eV below the conduction-band bottom. (0/−1) lies 5.97 eV above the valence-band top and 0.58 eV below the conduction-band bottom.", "Counting from the valence-band top, the study from r²SCAN's energies, in HSE06's gap of 5.8 eV, has (+2/+1) at 2.64 eV; (+1/0) at 3.71 eV; (0/−1) at 4.65 eV. That puts (+2/+1) 3.15 eV, (+1/0) 2.08 eV and (0/−1) 1.14 eV below HSE06's conduction-band bottom.", "At a charge of +2, it has 4 B at 1.80 Å and 6 N at 1.88 Å. At a charge of +1, with one unpaired electron and 85% of the atoms' spin on one Fe, it has 4 B at 1.76 to 1.79 Å and 6 N at 1.88 to 1.96 Å. At a charge of 0, with two unpaired electrons and 89% of the atoms' spin on one Fe, it has 4 B at 1.77 to 1.85 Å and 6 N at 1.91 to 2.04 Å. At a charge of −1, with one unpaired electron and 78% of the atoms' spin on one Fe, it has 4 N at 1.68 to 1.94 Å and 3 B at 1.82 Å.", "The defect's own relaxation in DD-RSH-CAM gained 0.24 eV at +4, 1.04 eV at +3, 0.09 eV at +2, 0.08 eV at +1, 0.02 eV at 0, 0.02 eV at −1 and 0.06 eV at −2.", "At a charge of +2 the defect can capture an electron from the conduction-band bottom, which frees 3.70 eV. The atoms then move, by 0.9 amu^½ Å in mass-weighted distance, and give 0.67 eV to phonons, so the emission peaks at 3.03 eV. Of that relaxation, 0.17 eV is the correction for the cell's size, mostly for the ions' polarisation beyond it. The motion and its forces are only those within the cell. By the forces that set off that motion, the phonons' mean energy is 143 meV, and so the Huang–Rhys factor is 4.7. That makes the band 0.73 eV wide at half its height in the cold, and 0.73 eV at 300 K. The two states' parabolas cross 3.4 eV up, which is the classical barrier to capture without light. Any error in DD-RSH-CAM's gap passes into these energies. Stiff modes rule the phonons' mean energy, so the Huang–Rhys factor is a lower bound. This isn't the light of a transition within Fe's own d or f shells, which wasn't calculated. This hybrid's light, as it's calculated here, wasn't checked against measurement.", "Where Fe has a partly filled d or f shell, its levels are less sure, since its starting structures and spins come from semilocal functionals, and a hybrid too can misplace such a shell."]}, "run_times": ["HSE06 single point, with a search for lower states, in our DFT code, 2 runs (128 to 129 atoms): 197 to 1,191 s each on 8 vCPUs (AMD EPYC, Intel Xeon).", "HSE06 relaxation, with a search for lower states, in our DFT code, 8 runs (128 to 129 atoms): 89 to 2,480 s each on 8 vCPUs (AMD EPYC, Intel Xeon).", "HSE06 band edges of the host in our DFT code (2 atoms): 5 s on 16 vCPUs (AMD EPYC).", "DD-RSH-CAM single point, with a search for lower states, in our DFT code, 2 runs (128 to 129 atoms): 286 to 1,465 s each on 8 vCPUs (Intel Xeon).", "DD-RSH-CAM relaxation, with a search for lower states, in our DFT code, 8 runs (128 to 129 atoms): 183 to 4,231 s each on 8 vCPUs (AMD EPYC, Intel Xeon).", "DD-RSH-CAM band edges of the host in our DFT code (2 atoms): 8 s on 16 vCPUs (AMD EPYC).", "HSE06 single point of a reference in our DFT code (1 atoms): 76 s on 8 vCPUs (AMD EPYC).", "r²SCAN single point, with a search for lower states, in our DFT code, 5 runs (128 to 129 atoms): 84 to 239 s each on 8 vCPUs (AMD EPYC, Intel Xeon).", "r²SCAN single point of a reference in our DFT code (1 atoms): 4 s on 8 vCPUs (AMD EPYC).", "G₀W₀ of the host in our DFT code (2 atoms): 7 s on 16 vCPUs (AMD EPYC).", "G₀W₀ of a doped supercell in our DFT code (129 atoms): 50 s on 16 vCPUs (AMD EPYC)."]}